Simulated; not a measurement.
{"material": "amorphous SiO₂/largely crystalline HfO₂ with an oxide layer of 50% La and 50% U", "family": "dipole layers between amorphous silica and largely crystalline hafnia", "design": {"dopant": "U", "codopant": "La", "share": 50}, "added_cations_1e14_per_cm2": {"La": 3.63, "U": 3.63}, "method": "Learned potentials made this structure. NEP89 quenched the two films, and PET-MAD relaxed them, and then, with every mass set to 25 u, melted the middle of the stack at 5000 K, held it at 3200 K for 4.5 ps, cooled it to 1400 K in 9 ps and then to 100 K, and relaxed it. r²SCAN at 500 eV (PAW, Γ point, dipole correction) then relaxed it for up to 12 steps, towards 0.12 eV/Å. Atoms tagged 0 stayed where the potentials put them, and those tagged 2 moved as one body. The undoped stacks' and crystalline oxides' values were calculated beforehand in the DFT code, with the same PAW files. A threshold shift is the vacuum step of a blank, which is the same stack with a layer of HfO₂, less this stack's.", "check_against_measurements": "This method missed its check: for six elements, differences between mean shifts were 0.32 V off, where 0.25 was allowed and predicting no change gives 0.44. That supports a large change's direction, and not its size. The other quantities are unchecked. No measured shift was compared for U.", "limits": "There is no silicon channel, gate metal or fixed charge, and the layer was put at the interface by hand. The potentials have no explicit long-range electrostatics. PET-MAD's energies favour large dipoles more than r²SCAN's do, so it probably exaggerates differences between layers. The slab's free faces can set its gap. The melt's height is fixed by an assumed volume for each oxide, which the added thickness mostly repeats.", "note": "This is one small glass. Its step scatters from glass to glass by 0.6 to 1.2 V, depending on the layer, so only the mean of many is a prediction. A state's shares are as the DFT code divides it among the atoms, and another division would give other shares.", "zero_of_the_shifts": "The blank only adds HfO₂ to HfO₂, which should shift nothing, yet its vacuum step lies 0.26 ± 0.05 V from that of the stack with no layer, for an unknown cause. So the zero of these shifts is unsure by about that much, and those from the blank were mostly more negative than the measured ones.", "threshold_shift_of_all_cells_V": {"mean": -0.339, "standard_error": 0.064, "cells": 125, "mean_from_the_stack_with_no_layer": -0.081}, "r2SCAN": {"vacuum_step_hafnia_less_silica_eV": -0.368, "slab_gap_eV": 1.202, "highest_filled_state_shares": {"O": 0.96, "Si": 0.0, "Hf": 0.04, "U": 0.0, "La": 0.0}, "lowest_empty_state_shares": {"O": 0.08, "Si": 0.0, "Hf": 0.0, "U": 0.91, "La": 0.0}, "threshold_shift_V": -1.461, "largest_force_left_eV_per_angstrom": 0.376, "dopants": {"La": {"effective_coordination_number": 5.72, "oxygen_bond_angstrom": 2.457, "share_of_its_oxygens_on_Si": 0.3, "share_of_its_oxygens_on_Hf": 0.61}, "U": {"effective_coordination_number": 5.39, "oxygen_bond_angstrom": 2.066, "share_of_its_oxygens_on_Si": 0.27, "share_of_its_oxygens_on_Hf": 0.64}}, "Si_O_Si_bridges": 43, "oxygens_on_one_Si": 10, "O_O_bonds": 0}, "structure_from_the_learned_potentials": {"cell_angstrom": [10.5, 10.5, 30.0], "elements": "O O Si O O Si O O O O Si Si O Si O O Si Si Si O Si O O O Si Si O O O O Si Si O O O O Si O O O O O Si O Si Si O Si O O O O Si O O O O O O O O Si O Si Si Si O O Si O O O O O Hf O O O O O O Hf Hf Hf Hf O Hf Hf O O O O O O O Hf O Hf O O O O O O Hf O Hf Hf O O Hf O Hf O O O O O Hf Hf Hf O O Hf O O O Hf O O O Hf Hf O O Hf O O O O Hf Hf O O O O O U O O O La U U U O O O O O O La O O La O O O O La", "tags": "10011100110111100111001010010100011010000001010000110001011001111111010121122121211112211111222221211221122211222122111111112222111221221211222211111111111111111111111111", "positions_angstrom": [[8.45, 3.638, 11.944], [4.109, 6.675, 7.354], [1.584, 4.051, 7.878], [7.563, 1.404, 10.858], [6.651, 4.074, 13.886], [2.107, 3.095, 10.671], [2.352, 7.379, 5.601], [8.678, 5.124, 7.495], [3.215, 2.098, 10.013], [8.674, 3.415, 9.529], [1.629, 8.667, 6.322], [6.907, 5.539, 13.186], [9.277, 10.205, 11.911], [1.739, 8.765, 9.519], [6.14, 3.529, 10.46], [1.655, 8.47, 7.948], [7.398, 9.168, 8.411], [3.564, 6.998, 11.25], [7.821, 10.373, 11.249], [2.848, 3.804, 11.951], [3.836, 0.393, 6.18], [2.869, 3.189, 7.41], [4.394, 5.719, 10.743], [0.127, 3.354, 7.714], [9.231, 7.369, 14.104], [7.943, 5.652, 6.131], [7.91, 9.407, 5.311], [0.432, 8.704, 10.472], [6.96, 10.434, 7.491], [2.807, 7.672, 10.014], [5.672, 6.67, 7.774], [6.789, 10.482, 5.87], [5.194, 10.15, 5.63], [2.253, 10.285, 9.616], [8.397, 6.02, 13.7], [5.534, 3.272, 6.536], [0.056, 9.184, 11.992], [0.074, 8.82, 5.834], [6.182, 8.06, 8.47], [6.534, 6.389, 6.443], [7.602, 4.289, 5.258], [2.514, 9.981, 5.928], [3.943, 3.288, 6.18], [4.741, 10.478, 10.295], [9.007, 8.393, 6.037], [4.942, 9.773, 11.739], [3.984, 0.674, 7.785], [2.973, 6.073, 6.348], [8.116, 2.613, 7.161], [3.692, 1.853, 5.426], [5.763, 6.494, 13.747], [1.768, 4.193, 9.502], [9.042, 3.619, 8.009], [3.614, 4.779, 5.526], [7.008, 1.477, 5.225], [4.545, 8.185, 11.803], [8.846, 6.849, 5.484], [2.483, 6.421, 12.302], [8.439, 1.611, 13.687], [8.65, 8.45, 7.635], [5.913, 5.393, 8.742], [3.57, 0.669, 9.37], [0.749, 2.407, 11.245], [7.648, 2.986, 10.687], [2.199, 4.933, 12.925], [5.84, 5.134, 10.368], [3.305, 3.106, 18.352], [2.778, 5.004, 14.446], [7.038, 2.917, 5.995], [7.834, 9.527, 9.883], [1.665, 5.462, 7.1], [6.547, 9.829, 12.125], [0.501, 6.026, 24.768], [5.774, 2.238, 16.236], [4.268, 4.248, 19.926], [8.141, 7.767, 22.759], [5.421, 0.772, 22.954], [0.721, 1.825, 14.139], [8.185, 2.516, 24.714], [7.656, 3.726, 16.923], [0.496, 2.526, 24.773], [4.536, 9.885, 17.78], [1.13, 8.966, 18.756], [7.413, 2.704, 15.12], [5.877, 6.85, 17.851], [0.494, 9.529, 24.775], [6.893, 4.267, 24.341], [3.578, 7.704, 20.604], [8.327, 1.152, 16.507], [5.082, 5.059, 18.231], [5.525, 0.848, 18.583], [4.531, 6.0, 21.076], [8.141, 4.265, 22.756], [8.185, 9.512, 24.72], [5.42, 4.272, 22.951], [1.643, 7.777, 24.346], [0.171, 0.774, 22.957], [2.95, 0.842, 20.577], [2.891, 7.783, 22.759], [2.453, 4.969, 19.899], [9.83, 4.303, 19.056], [8.141, 0.764, 22.761], [5.42, 7.775, 22.953], [4.104, 2.454, 20.998], [10.279, 1.58, 16.051], [0.168, 7.777, 22.959], [4.305, 2.523, 23.24], [6.892, 7.768, 24.344], [6.786, 3.548, 19.681], [1.306, 2.105, 20.035], [1.641, 0.777, 24.349], [8.19, 6.011, 24.714], [9.556, 2.521, 23.243], [9.441, 2.586, 21.185], [5.744, 2.52, 24.768], [2.937, 9.528, 24.719], [1.085, 10.207, 20.637], [6.185, 8.879, 16.959], [1.382, 3.72, 18.852], [8.568, 7.73, 20.468], [6.909, 2.2, 18.09], [3.949, 9.984, 15.886], [9.199, 5.977, 21.106], [8.475, 4.166, 20.534], [2.892, 4.275, 22.755], [2.942, 6.027, 24.709], [2.939, 2.53, 24.717], [9.558, 6.021, 23.242], [9.421, 3.398, 15.095], [2.796, 10.344, 18.766], [1.804, 8.235, 17.087], [9.554, 9.524, 23.246], [6.89, 0.767, 24.346], [9.72, 8.022, 18.815], [5.748, 6.021, 24.765], [4.309, 6.024, 23.237], [0.689, 2.853, 17.13], [0.17, 4.272, 22.957], [6.938, 7.346, 19.55], [9.121, 9.566, 21.086], [1.646, 4.274, 24.344], [4.304, 9.524, 23.244], [5.743, 9.52, 24.772], [2.891, 0.781, 22.762], [10.311, 6.971, 15.296], [1.286, 9.93, 12.742], [3.095, 1.806, 14.968], [9.976, 2.804, 12.983], [4.331, 6.794, 16.226], [4.205, 10.38, 13.045], [4.412, 8.078, 18.787], [5.5, 8.433, 14.637], [2.227, 6.808, 15.727], [2.472, 0.091, 14.419], [9.965, 0.79, 20.157], [0.615, 4.596, 12.995], [6.853, 5.701, 11.518], [1.695, 5.411, 16.992], [0.855, 10.392, 15.683], [8.292, 1.253, 19.26], [10.357, 0.065, 18.209], [8.527, 9.004, 16.902], [7.665, 6.682, 16.962], [10.064, 7.885, 12.814], [3.995, 3.716, 16.263], [1.763, 7.653, 20.036], [4.02, 9.621, 21.122], [8.183, 8.483, 14.673], [2.678, 8.208, 14.467], [9.404, 5.166, 16.793]]}, "structure_after_r2SCAN": {"cell_angstrom": [10.5, 10.5, 30.0], "elements": "O O Si O O Si O O O O Si Si O Si O O Si Si Si O Si O O O Si Si O O O O Si Si O O O O Si O O O O O Si O Si Si O Si O O O O Si O O O O O O O O Si O Si Si Si O O Si O O O O O Hf O O O O O O Hf Hf Hf Hf O Hf Hf O O O O O O O Hf O Hf O O O O O O Hf O Hf Hf O O Hf O Hf O O O O O Hf Hf Hf O O Hf O O O Hf O O O Hf Hf O O Hf O O O O Hf Hf O O O O O U O O O La U U U O O O O O O La O O La O O O O La", "tags": "10011100110111100111001010010100011010000001010000110001011001111111010121122121211112211111222221211221122211222122111111112222111221221211222211111111111111111111111111", "positions_angstrom": [[8.466, 3.71, 11.923], [4.109, 6.675, 7.354], [1.584, 4.051, 7.878], [7.604, 1.432, 10.83], [6.703, 4.021, 14.051], [2.142, 3.121, 10.668], [2.352, 7.379, 5.601], [8.678, 5.124, 7.495], [3.254, 2.12, 10.025], [8.683, 3.435, 9.528], [1.629, 8.667, 6.322], [6.935, 5.463, 13.267], [9.306, 10.223, 11.899], [1.759, 8.812, 9.501], [6.143, 3.545, 10.47], [1.655, 8.47, 7.948], [7.398, 9.168, 8.411], [3.582, 7.059, 11.255], [7.859, 10.402, 11.227], [2.88, 3.856, 11.933], [3.836, 0.393, 6.18], [2.869, 3.189, 7.41], [4.421, 5.79, 10.744], [0.127, 3.354, 7.714], [9.222, 7.396, 13.968], [7.943, 5.652, 6.131], [7.91, 9.407, 5.311], [0.44, 8.747, 10.422], [6.96, 10.434, 7.491], [2.854, 7.761, 10.022], [5.672, 6.67, 7.774], [6.789, 10.482, 5.87], [5.194, 10.15, 5.63], [2.249, 10.339, 9.603], [8.453, 5.964, 13.735], [5.534, 3.272, 6.536], [0.079, 9.19, 11.951], [0.074, 8.82, 5.834], [6.182, 8.06, 8.47], [6.534, 6.389, 6.443], [7.602, 4.289, 5.258], [2.514, 9.981, 5.928], [3.943, 3.288, 6.18], [4.782, 10.467, 10.206], [9.007, 8.393, 6.037], [4.975, 9.828, 11.668], [3.984, 0.674, 7.785], [2.973, 6.073, 6.348], [8.116, 2.613, 7.161], [3.692, 1.853, 5.426], [5.809, 6.442, 13.829], [1.773, 4.203, 9.5], [9.042, 3.619, 8.009], [3.614, 4.779, 5.526], [7.008, 1.477, 5.225], [4.572, 8.241, 11.838], [8.846, 6.849, 5.484], [2.473, 6.468, 12.274], [8.416, 1.694, 13.498], [8.65, 8.45, 7.635], [5.913, 5.393, 8.742], [3.581, 0.694, 9.356], [0.794, 2.428, 11.275], [7.66, 3.02, 10.688], [2.235, 4.975, 12.916], [5.853, 5.154, 10.386], [3.457, 3.555, 18.235], [2.886, 5.112, 14.403], [7.038, 2.917, 5.995], [7.854, 9.54, 9.873], [1.665, 5.462, 7.1], [6.57, 9.862, 12.089], [0.77, 6.644, 24.573], [5.842, 2.176, 16.437], [4.356, 4.849, 19.869], [8.411, 8.385, 22.564], [5.69, 1.39, 22.759], [0.741, 1.776, 14.134], [8.455, 3.133, 24.518], [7.782, 3.647, 16.964], [0.765, 3.144, 24.578], [4.803, 10.38, 17.606], [1.339, 9.513, 18.47], [7.5, 2.53, 15.246], [6.009, 7.227, 17.79], [0.763, 10.146, 24.579], [7.163, 4.884, 24.146], [3.707, 8.315, 20.452], [8.636, 0.991, 16.114], [5.323, 5.383, 18.144], [5.437, 1.277, 18.916], [4.711, 6.621, 20.869], [8.411, 4.882, 22.56], [8.455, 10.13, 24.524], [5.69, 4.889, 22.756], [1.913, 8.395, 24.15], [0.44, 1.392, 22.762], [3.322, 1.402, 20.248], [3.16, 8.401, 22.563], [2.559, 5.555, 19.693], [9.977, 4.873, 18.846], [8.41, 1.381, 22.566], [5.69, 8.393, 22.758], [4.342, 3.057, 20.837], [10.533, 1.7, 16.157], [0.438, 8.394, 22.763], [4.575, 3.14, 23.045], [7.161, 8.385, 24.149], [6.93, 4.123, 19.811], [1.524, 2.649, 19.861], [1.911, 1.394, 24.153], [8.46, 6.629, 24.519], [9.826, 3.139, 23.047], [9.711, 3.228, 20.974], [6.014, 3.138, 24.573], [3.206, 10.146, 24.523], [1.376, 10.777, 20.426], [6.341, 9.207, 16.776], [1.527, 4.278, 18.631], [8.785, 8.321, 20.302], [6.834, 2.657, 18.458], [4.078, 10.248, 15.71], [9.489, 6.604, 20.912], [8.702, 4.81, 20.41], [3.161, 4.892, 22.56], [3.211, 6.644, 24.514], [3.208, 3.148, 24.522], [9.828, 6.638, 23.047], [9.431, 3.361, 15.022], [2.991, 10.824, 18.442], [1.98, 8.352, 17.016], [9.824, 10.141, 23.05], [7.16, 1.384, 24.15], [9.899, 8.657, 18.639], [6.017, 6.638, 24.57], [4.578, 6.641, 23.041], [0.722, 3.288, 17.01], [0.44, 4.889, 22.762], [7.19, 7.803, 19.371], [9.384, 10.178, 20.891], [1.916, 4.892, 24.148], [4.574, 10.142, 23.048], [6.013, 10.138, 24.576], [3.161, 1.398, 22.566], [10.304, 7.206, 15.211], [1.288, 9.911, 12.754], [3.213, 2.048, 14.816], [9.974, 2.814, 12.972], [4.376, 7.008, 16.172], [4.227, 10.558, 12.893], [4.612, 8.608, 18.621], [5.591, 8.504, 14.504], [2.326, 7.019, 15.6], [2.589, 0.304, 14.316], [10.248, 1.39, 20.063], [0.658, 4.595, 13.073], [6.837, 5.673, 11.594], [1.776, 5.658, 16.875], [1.223, 10.54, 15.826], [8.456, 1.737, 19.126], [10.624, 0.715, 18.071], [8.689, 9.12, 16.624], [7.705, 6.849, 16.822], [10.054, 7.831, 12.656], [4.273, 3.992, 16.147], [1.91, 8.29, 19.846], [4.236, 10.201, 20.923], [8.13, 8.515, 14.406], [2.875, 8.384, 14.354], [9.442, 5.246, 16.532]]}, "run_times": ["melt and quench of 2 cells with the learned potential PET-MAD, 64 runs (170 atoms): 2,102 to 7,234 s each on 4 vCPUs (AMD EPYC, Intel Xeon).", "r²SCAN relaxation, 128 runs (170 atoms): 391 to 4,549 s each on 16 vCPUs (AMD EPYC, Intel Xeon).", "HSE06 single point, 4 runs (170 atoms): 601 to 2,364 s each on 16 vCPUs (AMD EPYC, Intel Xeon)."]}